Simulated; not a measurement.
{"formula": "GaBO3", "space_group": "R-3c", "property": "relaxed structure and ground state", "method": {"name": "PBEsol", "program": "VASP 6.6.1", "in_general": "The crystal is relaxed with density functional theory in VASP, a plane-wave PAW code, using PBEsol, a GGA functional, with spin. DFT starts from a learned potential's guess (PET-MAD or PET-OMat) where that lies near the starting structure, and from the starting structure too where the guess goes far. A few collinear magnetic orders are tried wherever a moment survives, and the relaxation keeps the starting symmetry unless such an order lowers it. All this is at 0 K, for perfectly ordered crystals, without zero-point energy, spin–orbit coupling, a Hubbard U or long-range dispersion forces. VASP gives the energies, forces and stresses, and our own optimiser moves the atoms and the cell, with the stress corrected for the finite cutoff."}, "structure": {"cell": {"a": 4.588, "c": 14.196}, "sites": [["Ga", "6b", 0, 0, 0], ["B", "6a", 0, 0, 0.25], ["O", "18e", 0.3008, 0, 0.25]], "relaxed_in": "PBEsol", "starting_structure": "a measured one from the Crystallography Open Database", "before_relaxation": {"space_group": "R-3c", "cell": {"a": 4.566, "c": 14.176}, "sites": [["Ga", "6b", 0, 0, 0], ["B", "6a", 0, 0, 0.25], ["O", "18e", 0.302, 0, 0.25]]}}, "values": {"volume_Å3_per_atom": 8.63, "density_g_per_cm3": 4.95, "formation_energy_eV_per_atom": -2.196, "band_gap_eV": 4.13, "least_direct_gap_eV": 4.13, "magnetic_order": "none"}, "measured": ["Measured at 100 K: a = 4.566 Å and c = 14.176 Å (Wang et al., Crystals, 2015; COD 1520321). The relaxed volume is 1.1% larger. In the measured cell, the relaxed fractional coordinates put every atom within 0.01 Å of its measured place."], "notes_on_the_results": {"notes": ["Relaxed GaBO₃: space group R-3c, 10 atoms in the primitive cell, 8.63 Å³ per atom, 4.95 g/cm³", "Neighbours: Ga has 6 O at 2.00 Å [GaO₆ octahedron]. B has 3 O at 1.38 Å. O has 1 B at 1.38 Å and 2 Ga at 2.00 Å. The shortest Ga–Ga distance is 3.55 Å.", "Formation energy: −2.196 eV per atom, from α-Ga (space group Cmce), α-rhombohedral B (space group R-3m) and O₂ molecules.", "Magnetism: no moments survive from a start with parallel spins.", "Band gap (PBEsol): 4.13 eV, direct, at Γ."]}, "run_times": {"this_calculation": ["VASP, PBEsol single point, 2 runs (10 atoms): 16 s (4×4×4 k-mesh, spin-polarised, light settings) and 42 s (245 k-points) on 16 vCPUs (AMD EPYC).", "The learned potential PET-OMat, finite-difference Hessian to precondition DFT's relaxation (10 atoms): 10 s on 4 vCPUs (AMD EPYC).", "VASP, PBEsol relaxation (10 atoms, 4×4×4 k-mesh, 3 steps): 32 s on 16 vCPUs (Intel Xeon).", "VASP, PBEsol single point with band energies (10 atoms, 100 k-points, bands at 104 k-points): 33 s on 16 vCPUs (AMD EPYC).", "Together these used 33 vCPU-minutes."]}}